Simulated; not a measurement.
{"formula": "CaAg3Zn8", "space_group": "P3m1", "property": "relaxed structure and formation energy", "method": {"name": "r²SCAN", "program": "dft", "known_error": "On alloys and other crystals with few anions or none in our tests, it missed measured formation enthalpies by 0.05 eV per atom and volumes by 1.5% on average. Its competing phases and elements may have used any of our builds. Put on one zero, their energies agreed within 0.13 meV per atom in nine of ten, but about one magnetic run in fifty ended in another state."}, "notes": ["A learned potential took the relaxation's first steps, and DFT finished it. No distortion of lower symmetry was looked for, except any that an order of spins or orbitals brings, so the crystal may be unstable against one.", "The hull is built from a list of measured and predicted phases of these elements, in the same method. Most of those were relaxed by a learned potential and then loosely by DFT, which in a few left the potential's cell as it was.", "In our tests the cohesive energies of 22 transition metals missed by 0.4 eV per atom on average, and a compound carries its elements' errors in proportion.", "The states at the Fermi level are averaged over about 0.1 eV.", "A label such as Ag1 counts that element's sites, in the structure's order.", "The formation energy is relative to fcc Ca, fcc Ag and hcp Zn.", "Our list of phases has no other structure of this formula, so none was compared."], "structure": {"cell": {"a": 5.096, "c": 8.577}, "sites": [["Ca", "1a", 0, 0, 0], ["Ag", "1a", 0, 0, 0.3687], ["Ag", "1b", "1/3", "2/3", 0.4981], ["Ag", "1b", "1/3", "2/3", 0.8564], ["Zn", "1c", "2/3", "1/3", 0.4437], ["Zn", "1c", "2/3", "1/3", 0.9351], ["Zn", "3d", 0.4977, 0.5023, 0.2026], ["Zn", "3d", 0.8362, 0.1638, 0.684]], "relaxed_in": "r²SCAN", "before_relaxation": {"source": "a calculated one from the Alexandria database", "space_group": "P3m1", "cell": {"a": 5.188, "c": 8.614}, "sites": [["Ca", "1a", 0, 0, 0], ["Ag", "1a", 0, 0, 0.3686], ["Ag", "1b", "1/3", "2/3", 0.5005], ["Ag", "1b", "1/3", "2/3", 0.8707], ["Zn", "1c", "2/3", "1/3", 0.4448], ["Zn", "1c", "2/3", "1/3", 0.9366], ["Zn", "3d", 0.4973, 0.5027, 0.1992], ["Zn", "3d", 0.8373, 0.1627, 0.6856]]}}, "values": {"formation_energy_eV_per_atom": -0.11, "energy_above_hull_meV_per_atom": 72, "cohesive_energy_eV_per_atom": 1.98, "band_gap_eV": 0.0, "states_at_fermi_level_per_eV_per_atom": 0.24, "unenhanced_sommerfeld_coefficient_mJ_per_K2_per_mol_of_atoms": 0.57, "density_g_per_cm3": 7.63, "volume_Å3_per_atom": 16.08, "magnetic_order": "none", "dimensions_of_bonding": 3, "is_polar": true, "nearest_neighbours_Å": {"Zn–Zn": 2.5, "Ag–Zn": 2.92, "Ca–Zn": 2.99}, "neighbours": {"Ca": "12 Zn (3 at 2.99, 3 at 3.07 and 6 at 3.08 Å) and 4 Ag (1 at 3.16 and 3 at 3.19 Å)", "Ag1": "12 Zn (6 at 2.92, 3 at 3.01 and 3 at 3.07 Å), 3 Ag at 3.14 Å and 1 Ca at 3.16 Å", "Ag2": "12 Zn (3 at 2.92, 3 at 2.98 and 6 at 3.01 Å) and 4 Ag (1 at 3.07 and 3 at 3.14 Å)", "Ag3": "12 Zn (6 at 2.95, 3 at 3.02 and 3 at 3.30 Å), 1 Ag at 3.07 Å and 3 Ca at 3.19 Å", "Zn1": "6 Zn at 2.55 Å and 6 Ag (3 at 2.98 and 3 at 3.01 Å) [icosahedron]", "Zn2": "6 Zn (3 at 2.62 and 3 at 2.74 Å), 3 Ca at 2.99 Å and 3 Ag at 3.02 Å [icosahedron]", "Zn3": "6 Zn at 2.51 to 2.74 Å, 4 Ag (3 at 2.92 and 1 at 3.30 Å) and 2 Ca at 3.08 Å [icosahedron]", "Zn4": "6 Zn at 2.50 to 2.62 Å, 5 Ag (2 at 2.95, 2 at 3.01 and 1 at 3.07 Å) and 1 Ca at 3.07 Å [icosahedron]"}, "lowest_mixture_of_other_formulas": [{"formula": "CaAg6Zn6", "space_group": "Immm", "share_of_atoms": 0.504, "formation_energy_eV_per_atom": -0.157, "structure_is_from": "OQMD"}, {"formula": "Ca4Zn51", "space_group": "R-3", "share_of_atoms": 0.375, "formation_energy_eV_per_atom": -0.196, "structure_is_from": "the Materials Project"}, {"formula": "CaAgZn5", "space_group": "Pnma", "share_of_atoms": 0.121, "formation_energy_eV_per_atom": -0.245, "structure_is_by_analogy": true}], "energy_above_that_mixture_meV_per_atom": 72}, "notes_on_the_results": {"notes": ["No lower state came from starting with parallel spins."]}, "run_times": {"relaxation_and_ground_state": ["The learned potential PET-MAD, first guess at the structure, which DFT may not use (12 atoms): 13 s on 4 vCPUs (AMD EPYC).", "r²SCAN single point, 5 runs (12 atoms): from 21 s (196 k-points, spin-polarised, light settings) to 95 s (576 k-points) on 4 vCPUs, summing to 4.4 min.", "r²SCAN relaxation, 2 runs (12 atoms, 4 steps): 14 s (243 k-points) and 20 s (576 k-points) on 16 vCPUs (AMD EPYC).", "r²SCAN single point with band energies (12 atoms, 288 k-points, bands at 173 k-points): 19 s on 16 vCPUs (AMD EPYC).", "Together these used 33 vCPU-minutes."]}}